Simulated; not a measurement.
{"formula": "MoSe2", "space_group": "P6_3/mmc", "property": "large polarons", "method": {"name": "r²SCAN+rVV10, by Fröhlich's model and Feynman's solution of it, from the band masses, the Born charges and the vibrations at Γ, with the response to a field in r²SCAN", "program": "dft", "known_error": "In our tests on six simple semiconductors and halides, the electrons' coupling lay within 20% of the value that follows from measurements in five (listed by Devreese, arXiv:cond-mat/0004497) and was half of it in CuCl (whose measured phonon we took from memory), and holes, edges of d or f bands and compounds of Pb, Bi or Po weren't tested."}, "notes": ["Spin–orbit coupling is left out. Where the edge is made of the p, d or f levels of Se, it can change a mass severalfold, and the other values change with the mass.", "Masses are in electron masses, at the polar phonons' energy from each band edge, and α is the Fröhlich coupling. The model leaves out short-range forces, which can trap a carrier whatever its α.", "Here k is in the reciprocal vectors of the cell that is given."], "caution": "Some of these results are doubtful; see the notes after them.", "structure": {"cell": {"a": 3.305, "c": 13.092}, "sites": [["Mo", "2c", "1/3", "2/3", 0.25], ["Se", "4f", "1/3", "2/3", 0.6234]], "relaxed_in": "r²SCAN+rVV10", "starting_structure": "a calculated one from the Materials Project"}, "values": {"electron_frohlich_coupling": 0.026, "electron_polaron_binding_meV": 0.94, "electron_polaron_mass_m_e": 0.59, "hole_frohlich_coupling": 0.032, "hole_polaron_binding_meV": 1.2, "hole_polaron_mass_m_e": 0.93, "mean_longitudinal_polar_phonon_meV": 37}, "ground_state": {"method": "r²SCAN+rVV10", "program": "dft", "energy_above_hull_meV_per_atom": 0, "magnetic_order": "none"}, "notes_on_the_results": {"notes": ["ε∞ is 12.90 and ε₀ is 13.2, and 1/ε∞ − 1/ε₀, as a mean over directions, is 0.00172. The longitudinal polar modes that screen most lie between 36 and 44 meV.", "Electrons, at a point near k = (0.18, 0.18, 0): the conductivity mass is 0.59, and α uses ⟨√m⟩² = 0.60. Summed over the polar modes, α is 0.03, and with a mean phonon of 37 meV the length √(ħ/2mω) is 13.2 Å. The polaron is bound by 0.94 meV, and its mass is 0.59.", "Holes, at Γ: the conductivity mass is 0.92, and α uses ⟨√m⟩² = 0.93. Summed over the polar modes, α is 0.03, and with a mean phonon of 37 meV the length √(ħ/2mω) is 10.5 Å. The polaron is bound by 1.2 meV, and its mass is 0.93.", "With so narrow a calculated gap, ε∞ and a light band's mass can be far off, and the polarons' values with them.", "The remaining notes are on the crystal's structure and ground state.", "At its size, the gap in r²SCAN+rVV10 is typically 20 to 40% too narrow, by our tests, and can be under half the real one."]}, "run_times": {"this_property": ["r²SCAN+rVV10 finite-difference Γ-point phonons with their ground state (6 atoms, 300 k-points): 34 s on 16 vCPUs (Intel Xeon).", "r²SCAN DFPT permittivity and Born charges with their ground state (6 atoms, 300 k-points, 400-point k-mesh for the field's response in a reduced basis): 2.1 min on 16 vCPUs (Intel Xeon).", "r²SCAN+rVV10 single point with band energies, 4 runs (6 atoms, 300 k-points): from 5 s (bands at 7 k-points) to 11 s (bands at 42 k-points) on 4 vCPUs, summing to 32 s.", "Together these used 45 vCPU-minutes."]}}